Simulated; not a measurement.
{"material": "amorphous SiO₂/largely crystalline HfO₂ with an oxide layer of 75% Ho and 25% Nb", "family": "dipole layers between amorphous silica and largely crystalline hafnia", "design": {"dopant": "Nb", "codopant": "Ho", "share": 75}, "added_cations_1e14_per_cm2": {"Ho": 5.44, "Nb": 1.81}, "method": "Learned potentials made this structure. NEP89 quenched the two films, and PET-MAD relaxed them, and then, with every mass set to 25 u, melted the middle of the stack at 5000 K, held it at 3200 K for 4.5 ps, cooled it to 1400 K in 9 ps and then to 100 K, and relaxed it. r²SCAN in our DFT code at 500 eV (PAW, Γ point, dipole correction) then relaxed it for up to 12 steps, towards 0.12 eV/Å. Atoms tagged 0 stayed where the potentials put them, and those tagged 2 moved as one body. The undoped stacks' and crystalline oxides' values were calculated beforehand in our DFT code, with the same PAW files. A threshold shift is the vacuum step of a blank, which is the same stack with a layer of HfO₂, less this stack's. The learned potential is poor for open 4f shells, so it melted Y in place of Ho, and only the DFT relaxation tells the two apart. There Ho is trivalent, with its 4f electrons held in the core, so their levels are left out of the gap.", "check_against_measurements": "This method missed its check: for six elements, differences between mean shifts were 0.32 V off, where 0.25 was allowed and predicting no change gives 0.44. That supports a large change's direction, and not its size. The other quantities are unchecked. No measured shift was compared for Ho. No measured shift was compared for Nb.", "limits": "There is no silicon channel, gate metal or fixed charge, and the layer was put at the interface by hand. The potentials have no explicit long-range electrostatics. PET-MAD's energies favour large dipoles more than r²SCAN's do, so it probably exaggerates differences between layers. The slab's free faces can set its gap. The melt's height is fixed by an assumed volume for each oxide, which the added thickness mostly repeats.", "note": "This is one small glass. Its step scatters from glass to glass by 0.6 to 1.2 V, depending on the layer, so only the mean of many is a prediction. A state's shares are as our DFT code divides it among the atoms, and another division would give other shares.", "caution": "Some of these results are doubtful; see the notes after them.", "zero_of_the_shifts": "The blank only adds HfO₂ to HfO₂, which should shift nothing, yet its vacuum step lies 0.26 ± 0.05 V from that of the stack with no layer, for an unknown cause. So the zero of these shifts is unsure by about that much, and those from the blank were mostly more negative than the measured ones.", "threshold_shift_of_all_cells_V": {"mean": -0.393, "standard_error": 0.077, "cells": 127, "mean_from_the_stack_with_no_layer": -0.137}, "r2SCAN": {"vacuum_step_hafnia_less_silica_eV": -2.37, "slab_gap_eV": 3.028, "highest_filled_state_shares": {"O": 0.95, "Si": 0.04, "Hf": 0.0, "Ho": 0.01, "Nb": 0.0}, "lowest_empty_state_shares": {"O": 0.32, "Si": 0.0, "Hf": 0.07, "Ho": 0.0, "Nb": 0.61}, "threshold_shift_V": 0.667, "largest_force_left_eV_per_angstrom": 0.051, "dopants": {"Ho": {"effective_coordination_number": 5.09, "oxygen_bond_angstrom": 2.242, "share_of_its_oxygens_on_Si": 0.54, "share_of_its_oxygens_on_Hf": 0.42}, "Nb": {"effective_coordination_number": 4.79, "oxygen_bond_angstrom": 1.921, "share_of_its_oxygens_on_Si": 0.0, "share_of_its_oxygens_on_Hf": 0.82}}, "Si_O_Si_bridges": 42, "oxygens_on_one_Si": 12, "O_O_bonds": 0}, "structure_from_the_learned_potentials": {"cell_angstrom": [10.5, 10.5, 29.0], "elements": "O O O O O Si Si Si Si O Si Si O O O O O O O O Si Si O O Si Si O O O O Si O O Si Si O O Si O O Si Si Si Si O Si O O O O O O Si Si O O O Si O O O O O Si O O O O O Si O O Hf O Hf Hf Hf Hf O O O O O O O O O O O Hf O O O O O O O O O O O O O O Hf Hf Hf O O O O O Hf Hf Hf O O O O O Hf Hf Hf Hf Hf Hf O Hf O Hf Hf O O O O O Hf Hf O O Hf O O O O O Ho O O O O O Ho O Nb O O O Nb Ho O O Ho Ho Ho O", "tags": "0110100111100100111001010110001111000011111110111000011100000000001110012211112111212112212221211212122112122121212112121221222211221111212221121111111111111111111111", "positions_angstrom": [[1.5, 6.109, 8.472], [8.96, 1.365, 11.96], [7.837, 9.357, 11.456], [9.453, 1.032, 5.145], [10.445, 6.979, 12.665], [4.208, 8.184, 6.15], [9.647, 2.476, 5.94], [5.562, 1.533, 12.518], [0.414, 8.033, 11.541], [3.854, 9.51, 10.479], [8.097, 4.833, 9.329], [3.072, 6.487, 8.339], [7.533, 4.379, 7.841], [9.774, 3.612, 12.938], [8.498, 3.562, 5.527], [2.8, 2.696, 7.464], [2.158, 1.429, 9.701], [0.116, 2.913, 10.496], [4.629, 7.624, 12.099], [9.347, 2.106, 7.503], [7.524, 4.675, 6.255], [9.318, 2.947, 11.491], [7.769, 8.031, 7.584], [2.612, 3.57, 11.15], [6.704, 9.218, 7.614], [0.007, 6.58, 8.767], [8.692, 6.084, 15.074], [3.265, 4.152, 5.38], [8.193, 6.123, 5.87], [9.105, 8.671, 5.344], [1.551, 2.306, 10.902], [4.419, 4.662, 12.947], [9.177, 0.378, 9.632], [6.107, 4.483, 13.15], [9.963, 10.041, 5.656], [0.976, 9.902, 5.137], [5.645, 8.907, 6.429], [2.952, 1.328, 8.329], [5.649, 0.914, 10.985], [1.407, 1.456, 12.243], [7.083, 6.339, 15.182], [3.512, 8.007, 10.979], [9.035, 10.38, 11.189], [3.256, 3.487, 12.625], [9.641, 5.273, 9.057], [2.338, 2.895, 5.908], [6.444, 2.932, 12.804], [3.63, 6.857, 9.828], [6.91, 5.649, 12.464], [3.351, 7.867, 7.503], [0.69, 3.065, 5.775], [9.98, 10.101, 7.279], [4.397, 5.188, 6.018], [5.039, 10.408, 9.842], [6.015, 9.258, 9.145], [4.062, 2.098, 12.775], [5.934, 4.643, 5.815], [2.359, 10.478, 5.752], [3.961, 5.355, 7.586], [3.424, 9.337, 5.33], [2.252, 0.192, 7.384], [2.692, 1.472, 5.158], [4.458, 0.77, 8.592], [8.807, 7.499, 6.477], [10.143, 7.243, 7.34], [4.354, 6.725, 5.403], [10.456, 7.592, 10.029], [8.195, 3.664, 10.515], [7.24, 6.098, 9.775], [9.003, 0.622, 8.06], [7.481, 0.161, 7.63], [2.051, 8.021, 11.644], [3.899, 5.018, 23.434], [5.049, 3.267, 23.859], [9.242, 6.604, 17.121], [5.389, 0.027, 18.687], [2.454, 7.117, 16.698], [2.494, 10.44, 16.366], [10.299, 3.277, 23.863], [1.294, 10.309, 20.233], [4.521, 4.774, 19.2], [4.752, 3.25, 16.815], [2.607, 3.275, 23.81], [3.062, 8.603, 15.41], [5.37, 5.019, 22.045], [1.666, 3.282, 20.004], [8.997, 10.235, 19.271], [5.369, 8.52, 22.042], [10.296, 10.276, 23.858], [7.878, 8.504, 19.598], [7.854, 10.274, 23.808], [7.896, 8.524, 21.851], [5.37, 1.522, 22.04], [6.751, 1.613, 18.236], [2.605, 10.272, 23.805], [1.957, 4.781, 17.815], [9.488, 1.698, 17.882], [2.649, 1.527, 21.85], [4.434, 1.926, 19.307], [2.647, 8.526, 21.846], [8.968, 6.798, 19.296], [5.046, 10.271, 23.855], [5.044, 6.769, 23.858], [1.912, 1.538, 17.847], [5.526, 6.539, 18.246], [1.235, 10.277, 22.332], [2.545, 1.363, 19.728], [7.898, 5.023, 21.853], [10.295, 6.773, 23.859], [7.099, 6.703, 16.786], [7.853, 6.777, 23.809], [6.175, 5.014, 14.756], [6.488, 3.271, 22.333], [8.216, 1.591, 19.726], [1.238, 3.277, 22.335], [0.525, 3.351, 15.989], [6.592, 6.737, 20.154], [7.899, 1.526, 21.852], [6.198, 8.623, 18.361], [7.856, 3.274, 23.81], [2.624, 5.186, 19.658], [3.897, 8.52, 23.431], [9.148, 8.524, 23.436], [8.208, 4.9, 19.735], [6.484, 6.771, 22.334], [9.151, 5.023, 23.437], [2.603, 6.776, 23.801], [3.902, 1.52, 23.434], [1.411, 6.758, 20.217], [0.298, 3.273, 18.012], [6.486, 10.272, 22.333], [0.119, 8.526, 22.046], [4.563, 10.476, 16.818], [9.408, 3.24, 19.888], [9.482, 4.774, 17.934], [6.809, 4.772, 18.231], [9.151, 1.526, 23.437], [2.27, 8.572, 19.685], [0.121, 1.53, 22.047], [2.648, 5.021, 21.848], [1.233, 6.775, 22.33], [3.499, 7.087, 18.811], [4.452, 6.508, 16.523], [0.119, 5.025, 22.044], [2.506, 1.438, 15.153], [8.976, 8.575, 17.53], [0.202, 5.461, 14.111], [10.382, 9.57, 11.701], [1.791, 8.871, 17.754], [6.827, 3.247, 20.238], [6.706, 10.341, 20.255], [7.952, 0.097, 16.025], [4.204, 6.807, 14.146], [5.891, 0.405, 13.597], [5.586, 3.253, 18.406], [0.475, 6.774, 16.267], [0.332, 0.02, 15.919], [6.338, 7.655, 14.52], [9.39, 10.402, 17.11], [2.752, 3.636, 15.887], [2.455, 5.838, 15.012], [2.077, 3.688, 13.724], [0.565, 1.874, 14.091], [6.072, 9.777, 15.294], [6.807, 7.461, 11.279], [3.729, 10.011, 19.616]]}, "structure_after_r2SCAN": {"cell_angstrom": [10.5, 10.5, 29.0], "elements": "O O O O O Si Si Si Si O Si Si O O O O O O O O Si Si O O Si Si O O O O Si O O Si Si O O Si O O Si Si Si Si O Si O O O O O O Si Si O O O Si O O O O O Si O O O O O Si O O Hf O Hf Hf Hf Hf O O O O O O O O O O O Hf O O O O O O O O O O O O O O Hf Hf Hf O O O O O Hf Hf Hf O O O O O Hf Hf Hf Hf Hf Hf O Hf O Hf Hf O O O O O Hf Hf O O Hf O O O O O Ho O O O O O Ho O Nb O O O Nb Ho O O Ho Ho Ho O", "tags": "0110100111100100111001010110001111000011111110111000011100000000001110012211112111212112212221211212122112122121212112121221222211221111212221121111111111111111111111", "positions_angstrom": [[1.5, 6.109, 8.472], [8.872, 1.354, 11.934], [7.768, 9.34, 11.443], [9.453, 1.032, 5.145], [10.35, 6.951, 12.57], [4.208, 8.184, 6.15], [9.647, 2.476, 5.94], [5.4, 1.537, 12.423], [0.357, 8.039, 11.51], [3.766, 9.527, 10.404], [8.059, 4.881, 9.307], [3.072, 6.487, 8.339], [7.533, 4.379, 7.841], [9.64, 3.614, 12.788], [8.498, 3.562, 5.527], [2.8, 2.696, 7.464], [2.084, 1.377, 9.647], [-0.06, 2.852, 10.329], [4.569, 7.696, 12.041], [9.347, 2.106, 7.503], [7.524, 4.675, 6.255], [9.184, 2.928, 11.367], [7.769, 8.031, 7.584], [2.412, 3.593, 10.964], [6.704, 9.218, 7.614], [0.008, 6.59, 8.763], [8.471, 6.042, 14.835], [3.265, 4.152, 5.38], [8.193, 6.123, 5.87], [9.105, 8.671, 5.344], [1.39, 2.296, 10.75], [4.216, 4.657, 12.751], [9.157, 0.356, 9.631], [5.896, 4.472, 12.985], [9.963, 10.041, 5.656], [0.976, 9.902, 5.137], [5.645, 8.907, 6.429], [2.952, 1.328, 8.329], [5.626, 0.874, 10.94], [1.251, 1.463, 12.093], [6.868, 6.308, 14.943], [3.436, 8.041, 10.938], [8.97, 10.355, 11.173], [3.058, 3.476, 12.431], [9.621, 5.306, 9.112], [2.338, 2.895, 5.908], [6.277, 2.926, 12.696], [3.605, 6.859, 9.833], [6.714, 5.638, 12.327], [3.351, 7.867, 7.503], [0.69, 3.065, 5.775], [9.98, 10.101, 7.279], [4.397, 5.188, 6.018], [5.006, 10.377, 9.811], [5.993, 9.225, 9.142], [3.888, 2.1, 12.558], [5.934, 4.643, 5.815], [2.359, 10.478, 5.752], [3.961, 5.355, 7.586], [3.424, 9.337, 5.33], [2.252, 0.192, 7.384], [2.692, 1.472, 5.158], [4.458, 0.77, 8.592], [8.807, 7.499, 6.477], [10.143, 7.243, 7.34], [4.354, 6.725, 5.403], [10.461, 7.659, 9.976], [8.054, 3.672, 10.45], [7.216, 6.164, 9.719], [9.003, 0.622, 8.06], [7.481, 0.161, 7.63], [1.998, 8.025, 11.655], [3.577, 4.957, 23.1], [4.727, 3.206, 23.525], [8.995, 6.55, 16.867], [5.064, -0.021, 18.385], [2.191, 7.071, 16.414], [2.203, 10.358, 16.025], [9.976, 3.216, 23.529], [0.977, 10.247, 19.904], [4.215, 4.722, 18.873], [4.46, 3.18, 16.478], [2.284, 3.214, 23.476], [2.763, 8.538, 15.097], [5.047, 4.957, 21.711], [1.348, 3.225, 19.699], [8.718, 10.196, 18.994], [5.046, 8.459, 21.708], [9.973, 10.215, 23.524], [7.587, 8.46, 19.264], [7.531, 10.213, 23.474], [7.573, 8.463, 21.517], [5.048, 1.46, 21.706], [6.428, 1.551, 17.907], [2.282, 10.211, 23.471], [1.669, 4.697, 17.514], [9.161, 1.649, 17.559], [2.326, 1.466, 21.516], [4.108, 1.874, 18.974], [2.324, 8.464, 21.512], [8.659, 6.724, 19.052], [4.724, 10.21, 23.521], [4.721, 6.708, 23.523], [1.57, 1.496, 17.543], [5.243, 6.493, 17.948], [0.912, 10.216, 21.998], [2.23, 1.306, 19.402], [7.575, 4.962, 21.519], [9.972, 6.712, 23.525], [6.873, 6.661, 16.551], [7.53, 6.716, 23.474], [5.93, 4.991, 14.585], [6.165, 3.21, 21.999], [7.893, 1.53, 19.396], [0.915, 3.216, 22.0], [0.231, 3.322, 15.695], [6.256, 6.709, 19.826], [7.576, 1.465, 21.518], [5.911, 8.6, 18.016], [7.534, 3.213, 23.476], [2.324, 5.128, 19.335], [3.574, 8.459, 23.097], [8.825, 8.462, 23.102], [7.904, 4.824, 19.412], [6.161, 6.709, 22.0], [8.828, 4.962, 23.103], [2.28, 6.714, 23.467], [3.58, 1.459, 23.1], [1.102, 6.702, 19.884], [-0.001, 3.201, 17.698], [6.163, 10.211, 21.999], [-0.204, 8.464, 21.712], [4.245, 10.407, 16.532], [9.085, 3.163, 19.592], [9.19, 4.716, 17.657], [6.506, 4.699, 17.904], [8.828, 1.465, 23.103], [1.961, 8.522, 19.363], [-0.202, 1.468, 21.712], [2.326, 4.959, 21.514], [0.91, 6.713, 21.996], [3.195, 7.032, 18.498], [4.215, 6.542, 16.22], [-0.204, 4.964, 21.71], [2.208, 1.407, 14.896], [8.749, 8.504, 17.31], [0.024, 5.392, 13.952], [10.308, 9.564, 11.728], [1.494, 8.838, 17.44], [6.498, 3.184, 19.91], [6.402, 10.282, 19.927], [7.663, -0.025, 15.823], [3.981, 6.74, 13.939], [5.663, 0.436, 13.539], [5.279, 3.196, 18.072], [0.228, 6.707, 16.017], [0.044, -0.037, 15.604], [6.135, 7.621, 14.293], [9.14, 10.335, 16.838], [2.458, 3.556, 15.623], [2.222, 5.762, 14.792], [1.866, 3.661, 13.511], [0.267, 1.829, 13.856], [5.806, 9.668, 15.106], [6.693, 7.488, 11.206], [3.416, 9.959, 19.324]]}, "notes_on_the_results": {"known_limit": "Where our DFT code holds a lanthanide's 4f shell in the core, it uses pslibrary's PAW files with an added f projector. That projector was set by agreement with VASP, so a repeat in VASP isn't wholly independent. "}, "run_times": ["melt and quench of 2 cells with the learned potential PET-MAD, 64 runs (166 atoms): 2,017 to 4,886 s each on 4 vCPUs (AMD EPYC, Intel Xeon).", "r²SCAN relaxation in our DFT code, 128 runs (166 atoms): 128 to 1,450 s each on 16 vCPUs (AMD EPYC, Intel Xeon).", "HSE06 single point in our DFT code, 4 runs (166 atoms): 413 to 630 s each on 16 vCPUs (AMD EPYC)."]}